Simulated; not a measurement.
{"property": "formation energy and charge levels of a defect in a 2D semiconductor or insulator", "host": "monolayer PtSe₂ (1T)", "formula": "PtSe2", "defect": "an adatom of K", "symbol": "K_ad", "series": ["Adatoms on monolayer PtSe₂, with what is put in changing", "Monolayers with K as an adatom, with the host changing"], "method": "Plane-wave PAW DFT in our DFT code, on a free-standing monolayer that repeats only in its plane, with no symmetry and no vibrations. r²SCAN+rVV10 made 78 rough relaxations in a cell of 36 sites at one k-point, from different sites, remade bonds, random moves and net spins, and from the lowest neutral shapes among 120 relaxations in the learned potential PET-MAD and in another. r²SCAN+rVV10 relaxed the lowest few at each charge in the main cell of 75 sites at Γ, and HSE06, which has no dispersion here, relaxed the lowest few of those, and each charge's shape at the next. r²SCAN+rVV10 also tried HSE06's lowest. rev-vdW-DF2 relaxed only r²SCAN+rVV10's lowest, or failing that HSE06's. Each of these three functionals has its own lattice, which is held. Forces were brought under 0.025 eV/Å. The charges from −2 to +2 were tried. The screened hybrid is a single point on HSE06's structure. It is r²SCAN with a share of exact exchange that follows the sheet's calculated screening, from 6% at short range to 100% at long range. Spin–orbit coupling is only in the values that name it, which are single points with any moment along the normal. Each listed charge's lowest state in the main cell was tested by our DFT code's search for lower electronic states. A charged cell is corrected to a lone defect by our own form of the dielectric-slab correction (after Komsa and others, Phys. Rev. X 4, 031044), with r²SCAN+rVV10's static polarisabilities and the far atoms' potentials.", "lab_check_and_known_error": "This kind missed its lab check for levels, sites and ionisation energies, and passed it for the type of doping. The levels were measured by tunnelling in Mo and W dichalcogenides on substrates, while these sheets are free, and are themselves uncertain by 0.1 to 0.35 eV. With spin–orbit shifts added, HSE06's one-electron levels missed 21 measured depths by 0.30 eV on average (14% of the gap, against a mark of 10%), mostly by being shallower, and ordered 87% of clearly different pairs rightly. Its charge transition levels missed 12 by 0.29 eV (15%), the screened hybrid's by 0.27 (14%), and both ordered only 55% rightly. HSE06 had the measured type of doping in 24 of 26 cases, and the site, shape or spin in 10 of 14, some of them measured on thicker crystals, and two hosts' ionisation energies missed by 3% on average. Before doubtful measurements were set aside those were 25 of 29, 10 of 15 and, for three hosts, 6%. No formation energy was checked against a measurement. In r²SCAN+rVV10, and mostly in Mo and W dichalcogenides, a cell about twice as large moved formation energies and levels by 0.02 eV on average (under 1% of the mean energy or gap), though a shallow carrier's can move by 0.2. In that functional VASP repeated 49 formation energies to 0.02 eV on average (0.7% of their mean size), and 99 levels to under 0.01 eV (0.3% of the gap). In 59 cases from across this kind, a search with three times the starts found an HSE06 state that was over 0.1 eV lower (4% of a typical gap) at 10 of 195 charges, by up to 0.85 eV, though at none in a Mo or W dichalcogenide.", "definitions": "A defect counts as named while its guests stay near their sites and no other atom leaves its own by most of a bond. Other defects of the same atoms, such as swaps, weren't searched in full. Charge transition levels are thermodynamic, between the lowest shapes and spins found at each charge, and include the weakly screened energy of charging a sheet in vacuum. Of the band gaps, only the screened hybrid's and G₀W₀'s have that energy too, so a level just beyond another method's edge (a negative depth) can be inside a free sheet's gap. The screened hybrid's depths can be a few tenths of an eV too large, as its gap is mostly wider than G₀W₀'s and lacks spin–orbit coupling. A substrate or a dielectric would narrow the gap, and make donors and acceptors shallower. A carrier spreads over the cell if its mean weight on the outer half of the atoms is over 60% of that on all. A charge that is only such a carrier isn't counted, and a method that doesn't hold a charge has no value for its levels. A defect that is positive at mid-gap acts as a donor, and one that is negative as an acceptor, while a neutral one may still be a deep trap. There two charges are given where a level lies within 0.1 eV, and a neutral defect's spread carrier counts as given up. The screening length is 2π times the in-plane polarisability. One-electron levels are Kohn–Sham eigenvalues above that method's valence band, aligned by the far atoms with no charge correction. They're among the ten bands on either side of the last filled one, less those that spread over the cell. Without spin or spin–orbit coupling each holds two electrons. HSE06's solid reservoirs have r²SCAN+rVV10's cells, which are scaled to its own minimum unless they hold layers, chains or molecules. In a limit that is rich in one of the host's elements, the monolayer sets the other's, and no further compound is considered. A method in which the monolayer is unstable against its elements has no such limits. Heights count from the bent sheet, and nearest atoms are in Å from the defect's middle, with z along the normal. Moments are Hirshfeld's. A small v is a vacancy.", "notes": ["HSE06 suits metals poorly, so its formation energies that rest on metallic Pt are less sure, though the levels don't rest on that. In HSE06, r²SCAN+rVV10 and rev-vdW-DF2 that metal has a cohesion of about 4.9, 6.1 and 5.9 eV an atom.", "K_ad(0) is counted, in r²SCAN+rVV10 and the runs that start from it, with another shape. There: One K lies 2.48 Å beyond the sheet's outer plane of atoms, in line with a site of Pt along the normal, with 3 Se at 3.25 (×2) and 3.27 Å and 1 Pt at 3.77 Å.", "K_ad(-1) is counted, in r²SCAN+rVV10 and the runs that start from it, with another shape. There: One K lies 2.39 Å beyond the sheet's outer plane of atoms, in line with a site of Pt along the normal, with 3 Se at 3.20 Å and 1 Pt at 3.68 Å.", "At the charge +2, r²SCAN+rVV10 didn't hold a further hole at the defect.", "At the charge -2, r²SCAN+rVV10 didn't hold a further electron at the defect.", "In the screened hybrid the charge -1 is stable over less than 0.15 eV, which is within the method's error."], "host_values": {"lattice_constants_Å": {"HSE06": [3.692], "r²SCAN+rVV10": [3.684], "rev-vdW-DF2": [3.719]}, "bonds_in_HSE06_Å": {"Pt–Se": [2.5]}, "band_gap_eV": {"HSE06": 1.98, "screened hybrid": 2.47, "r²SCAN+rVV10": 1.57, "rev-vdW-DF2": 1.3, "r²SCAN+rVV10 with spin–orbit coupling": 1.4, "G₀W₀ from r²SCAN, on HSE06's structure": 2.35}, "valence_band_from_the_vacuum_eV": {"HSE06": -6.13, "screened hybrid": -6.44, "r²SCAN+rVV10": -5.95, "rev-vdW-DF2": -5.86, "r²SCAN+rVV10 with spin–orbit coupling": -5.75}, "static_screening_length_in_r²SCAN+rVV10_Å": 45.9, "formation_energy_eV_per_formula_unit": {"HSE06": -1.55, "r²SCAN+rVV10": -1.06, "rev-vdW-DF2": -0.88}}, "formation_energy_when_neutral_eV": {"caution": "Some of these results are doubtful; see the notes after them.", "from bcc K": {"HSE06": -0.92, "r²SCAN+rVV10": -1.22, "rev-vdW-DF2": -1.13}, "notes_on_the_results": {"caution": ["The defect overlaps its images, so this value depends on the cell's size. In r²SCAN+rVV10 it moves by +0.15 eV from Γ to the zone's boundary. In rev-vdW-DF2 a carrier spreads over the cell, unlike in HSE06. At the charge 0, r²SCAN+rVV10 has another shape or spin than HSE06, and rev-vdW-DF2 starts from that."]}}, "energy_released_as_the_free_neutral_atom_joins_the_sheet_eV": {"HSE06": 1.76, "r²SCAN+rVV10": 2.14, "rev-vdW-DF2": 1.96}, "charge_with_the_Fermi_level_at_mid_gap": {"HSE06": "+1", "screened hybrid": "+1", "r²SCAN+rVV10": "+1", "rev-vdW-DF2": "+1"}, "charges_stable_within_the_gap": {"HSE06": [1, 0], "screened hybrid": [1, 0, -1]}, "charge_transition_levels": [{"transition": "(+1/0)", "caution": "Some of these results are doubtful; see the notes after them.", "from_the_vacuum_eV": {"HSE06": -4.62, "screened hybrid": -4.7, "r²SCAN+rVV10": -4.75, "rev-vdW-DF2": -4.91, "r²SCAN+rVV10 with spin–orbit coupling": -4.73}, "above_the_valence_band_eV": {"HSE06": 1.52, "screened hybrid": 1.74, "r²SCAN+rVV10": 1.2, "rev-vdW-DF2": 0.95, "r²SCAN+rVV10 with spin–orbit coupling": 1.02}, "below_the_conduction_band_eV": {"HSE06": 0.46, "screened hybrid": 0.73, "r²SCAN+rVV10": 0.37, "rev-vdW-DF2": 0.36, "r²SCAN+rVV10 with spin–orbit coupling": 0.38}, "notes_on_the_results": {"caution": ["The defect overlaps its images, so this value depends on the cell's size. In r²SCAN+rVV10 it moves by +0.15 eV from Γ to the zone's boundary. In rev-vdW-DF2 a carrier spreads over the cell, unlike in HSE06. At the charge 0, r²SCAN+rVV10 has another shape or spin than HSE06, and rev-vdW-DF2 starts from that."]}}, {"transition": "(0/-1)", "caution": "Some of these results are doubtful; see the notes after them.", "from_the_vacuum_eV": {"HSE06": -3.88, "screened hybrid": -3.98, "r²SCAN+rVV10": -4.03, "rev-vdW-DF2": -4.2, "r²SCAN+rVV10 with spin–orbit coupling": -4.01}, "above_the_valence_band_eV": {"HSE06": 2.25, "screened hybrid": 2.46, "r²SCAN+rVV10": 1.92, "rev-vdW-DF2": 1.66, "r²SCAN+rVV10 with spin–orbit coupling": 1.74}, "below_the_conduction_band_eV": {"HSE06": -0.27, "screened hybrid": 0.01, "r²SCAN+rVV10": -0.35, "rev-vdW-DF2": -0.36, "r²SCAN+rVV10 with spin–orbit coupling": -0.34}, "notes_on_the_results": {"caution": ["The defect overlaps its images, so this value depends on the cell's size. In r²SCAN+rVV10 it moves by +0.20 eV from Γ to the zone's boundary. In rev-vdW-DF2 a carrier spreads over the cell, unlike in HSE06. At the charge 0, r²SCAN+rVV10 has another shape or spin than HSE06, and rev-vdW-DF2 starts from that. At the charge -1, r²SCAN+rVV10 has another shape or spin than HSE06, and rev-vdW-DF2 starts from that."]}}], "agreement_of_the_methods": "HSE06, r²SCAN+rVV10 and rev-vdW-DF2 agree on the sign of the formation energy from the elements, and span 0.30 eV, or 25% of the largest. HSE06, screened hybrid, r²SCAN+rVV10 and rev-vdW-DF2 agree on its charge at mid-gap. From the vacuum, the 4 functionals' (+1/0) levels span 0.29 eV, or 15% of HSE06's gap. From the vacuum, the 4 functionals' (0/-1) levels span 0.32 eV, or 16% of HSE06's gap.", "states": [{"charge": 1, "method": "HSE06", "net_spin_μB": 0, "structure": "One K lies 2.65 Å beyond the sheet's outer plane of atoms, in line with a site of Pt along the normal, with 3 Se at 3.40 Å and 1 Pt at 3.95 Å.", "Bader_charges_e": ["K +0.91"], "one_electron_levels_in_the_gap_eV": {"HSE06": [], "r²SCAN+rVV10 with spin–orbit coupling": ["1.36 (×2): empty"]}, "charge_correction_eV": 1.12, "nearest_atoms": ["K 0.00 0.00 3.97", "Se 0.00 2.14 1.32", "Se 1.85 -1.07 1.32", "Se -1.85 -1.07 1.32", "Pt 0.00 0.00 0.02"], "next_states_found": [{"higher_by_eV": {"HSE06": 0.03}, "net_spin_μB": 0, "structure": "One K lies 2.67 Å beyond the sheet's outer plane of atoms, in line with a site of Se on the sheet's far side along the normal, with 3 Se at 3.41 Å."}]}, {"charge": 0, "method": "HSE06", "net_spin_μB": 1, "structure": "One K lies 2.53 Å beyond the sheet's outer plane of atoms, in line with a site of Se on the sheet's far side along the normal, with 3 Se at 3.28 Å.", "largest_moments_μB": ["Pt 0.11", "Pt 0.11", "Pt 0.11", "Se 0.06", "Se 0.06", "Se 0.06"], "Bader_charges_e": ["K +0.87"], "one_electron_levels_in_the_gap_eV": {"HSE06": ["1.63: up, filled, 59% on Se, 37% on Pt"], "r²SCAN+rVV10 with spin–orbit coupling": ["1.28: filled"]}, "nearest_atoms": ["K 0.00 0.00 3.84", "Se 1.81 1.06 1.33", "Se -0.02 -2.10 1.33", "Se -1.84 1.06 1.33", "Pt 1.83 -1.06 0.01", "Pt -0.02 2.14 0.02", "Pt -1.86 -1.06 0.02"], "next_states_found": [{"higher_by_eV": {"HSE06": 0.01}, "net_spin_μB": 1, "structure": "One K lies 2.48 Å beyond the sheet's outer plane of atoms, in line with a site of Pt along the normal, with 3 Se at 3.27 Å and 1 Pt at 3.78 Å."}]}, {"charge": -1, "method": "HSE06", "net_spin_μB": 0, "structure": "One K lies 2.47 Å beyond the sheet's outer plane of atoms, in line with a site of Se on the sheet's far side along the normal, with 3 Se at 3.22 Å.", "Bader_charges_e": ["K +0.82"], "one_electron_levels_in_the_gap_eV": {"HSE06": ["1.70: filled, 58% on Se, 38% on Pt"], "r²SCAN+rVV10 with spin–orbit coupling": ["1.30 (×2): filled"]}, "charge_correction_eV": 0.41, "nearest_atoms": ["K 0.00 0.00 3.80", "Se -1.80 1.05 1.35", "Se 0.01 -2.09 1.35", "Se 1.82 1.05 1.36", "Pt -1.84 -1.07 0.04", "Pt 0.01 2.13 0.04", "Pt 1.86 -1.07 0.04"], "next_states_found": [{"higher_by_eV": {"HSE06": 0.01}, "net_spin_μB": 0, "structure": "One K lies 2.40 Å beyond the sheet's outer plane of atoms, in line with a site of Pt along the normal, with 3 Se at 3.22 Å and 1 Pt at 3.70 Å."}]}], "lowest_neutral_shapes_of_the_search": [{"method": "r²SCAN+rVV10, roughly, in the small cell", "above_the_lowest_eV": 0.0, "net_spin_μB": 1, "structure": "One K lies 2.42 Å beyond the sheet's outer plane of atoms, in line with a site of Pt along the normal, with 3 Se at 3.22 Å and 1 Pt at 3.72 Å."}, {"method": "r²SCAN+rVV10, roughly, in the small cell", "above_the_lowest_eV": 0.03, "net_spin_μB": 1, "structure": "One K lies 2.45 Å beyond the sheet's outer plane of atoms, in line with a site of Se on the sheet's far side along the normal, with 3 Se at 3.22 Å."}], "run_times": ["r²SCAN+rVV10 single point in our DFT code (36 atoms): 16 s on 4 vCPUs (AMD EPYC).", "r²SCAN+rVV10 rough relaxations of the search, up to eight in turn, in our DFT code, 18 runs (37 atoms): 20 to 15,976 s each on 4 vCPUs (AMD EPYC, Intel Xeon).", "relaxations with a learned potential, and not DFT (37 atoms): 12 s on one shared H100.", "relaxations with the learned potential PET-MAD, and not DFT (37 atoms): 73 s on 16 vCPUs (Intel Xeon).", "r²SCAN+rVV10 single point in our DFT code, 5 runs (75 to 76 atoms): 29 to 61 s each on 16 vCPUs (AMD EPYC).", "r²SCAN+rVV10 relaxation in our DFT code, 9 runs (76 atoms): 42 to 6,149 s each on 16 vCPUs (AMD EPYC, Intel Xeon).", "HSE06 single point in our DFT code (75 atoms): 15 s on one H200.", "HSE06 relaxation in our DFT code, 7 runs (76 atoms): 13 to 18 s each on one H200.", "HSE06 search for a lower electronic state in our DFT code (76 atoms): 35 s on one H100.", "HSE06 search for a lower electronic state in our DFT code, 2 runs (76 atoms): 1,061 to 1,339 s each on 16 vCPUs (AMD EPYC).", "r²SCAN+rVV10 search for a lower electronic state in our DFT code, 6 runs (76 atoms): 140 to 456 s each on 16 vCPUs (AMD EPYC, Intel Xeon).", "screened hybrid single point in our DFT code (75 atoms): 23 s on one H200.", "screened hybrid single point with a search for a lower electronic state in our DFT code (76 atoms): 44 s on one H100.", "rev-vdW-DF2 single point in our DFT code (75 atoms): 21 s on 16 vCPUs (AMD EPYC).", "rev-vdW-DF2 relaxation with a search for a lower electronic state in our DFT code, 3 runs (76 atoms): 28 to 80 s each on 16 vCPUs (AMD EPYC).", "r²SCAN+rVV10 spin–orbit single point in our DFT code (75 atoms): 12 s on one H100.", "r²SCAN+rVV10 spin–orbit single point with a search for a lower electronic state in our DFT code, 3 runs (76 atoms): 18 to 34 s each on one H200.", "HSE06 search for a lower electronic state in our DFT code, 3 runs (76 atoms): 34 to 60 s each on one H200.", "screened hybrid single point with a search for a lower electronic state in our DFT code, 2 runs (76 atoms): 48 to 96 s each on one H200."]}